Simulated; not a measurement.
{"formula": "Ba3CdTa2O9", "space_group": "P-3m1", "property": "point defect", "of": {"defect": "Ti on Ta's site"}, "method": {"name": "r²SCAN supercell at one k-point, searched from several starting structures in PBEsol, corrected for its size, and set against HSE06's band edges", "program": "VASP 6.6.1, with our DFT code for the band edges and the permittivity, and pydefect 0.10.1 for the correction", "known_error": "Twenty-four acceptors' levels were 0.26 eV from measured ones on average, and mostly too deep; formation energies were 0.5 eV off for Schottky and Frenkel pairs, nearly all in halides, and a like calculation of neutral oxygen vacancies was 0.8 eV off."}, "notes": ["Charges from +1 to −2 were calculated, in a supercell of 90 atoms whose images lie 10.2 Å apart. There, at one mean-value k-point, away from Γ, VASP relaxed eleven defect structures with PBEsol, and then, with r²SCAN, the best at each charge that the defect held. A relaxation stops, often at its first step in the second functional, once it is predicted to gain under 4 meV more in the first or 8 meV in the second, and that gain is counted. One that runs out of steps may have up to 50 meV left. The size correction (after Kumagai and Oba) uses a static permittivity of 32 to 52 by axis.", "Where Ti has a partly filled d or f shell, its levels are less sure, since r²SCAN misplaces such a shell.", "This Ti has no valence electron left to give once the defect's charge is −1, so at +1 the further holes are on the host's atoms. Only the nearest neighbours are listed, so longer bonds may be left out. In such a compound of Ta, HSE06's gap may be too wide as well as too narrow, and the levels' depths err with it. The edges' error also passes into the formation energies of charged states, and of those with a shallow or localised carrier.", "The remaining notes are on the crystal's structure and ground state.", "In a wide-gap oxide of Ti, V, Nb, Ta, Mo or W, the gap in r²SCAN is typically 0 to 15% below the measured edge of absorption, by our tests.", "With spin–orbit coupling a gap in r²SCAN is usually too narrow, so it needn't be nearer the real one than the gap without."], "structure": {"cell": {"a": 5.885, "c": 7.273}, "sites": [["Ba", "1a", 0, 0, 0], ["Ba", "2d", "1/3", "2/3", 0.3369], ["Cd", "1b", 0, 0, 0.5], ["Ta", "2d", "1/3", "2/3", 0.832], ["O", "3e", 0.5, 0, 0], ["O", "6i", 0.1767, 0.8233, 0.6864]], "relaxed_in": "r²SCAN", "starting_structure": "a calculated one from the Materials Project"}, "values": {"host_band_gap_eV": 5.09, "stable_charges": [1, -1], "transition_levels": [{"charges": "+1/-1", "above_valence_band_eV": 1.18, "below_conduction_band_eV": 3.91}], "formation_energy_with_fermi_level_at_valence_band_top_eV": {"+1": -0.28, "0": 1.09, "-1": 2.09}, "formation_energy_with_fermi_level_in_mid_gap_eV": -0.46, "growth_for_these_energies": {"favours_the_defect": "most", "chemical_potentials_from_elements_at_0_K_eV": {"Ti": -8.88, "Ta": -10.02}, "in_equilibrium_with": ["O₂ gas at 1000 K and 1 bar", "solid CdO from the Materials Project", "solid Ba₂TiO₄ from the Materials Project", "solid BaTiO₃ from the Materials Project"]}, "capture_of_a_carrier": {"charge_before": 0, "captures": "electron", "zero_phonon_line_eV": 4.1, "relaxation_energy_eV": 1.51, "mean_phonon_energy_meV": 51, "huang_rhys_factor": 29.4, "classical_barrier_to_nonradiative_capture_eV": 1.11, "emission_peak_if_radiative_eV": 2.59, "emission_width_at_300_K_eV": 0.75}}, "ground_state": {"method": "r²SCAN", "program": "our DFT code", "energy_above_hull_meV_per_atom": 0, "magnetic_order": "none"}, "notes_on_the_results": {"notes": ["Aligned by the mean electrostatic potential, HSE06's valence-band top lies 0.74 eV below r²SCAN's, and its conduction-band bottom 0.28 eV above r²SCAN's, whose gap is 4.07 eV with the supercell's settings. These values leave out spin–orbit coupling, which narrows the ground state's gap by 0.14 eV. Unless it is said below, a deep level stays put while those edges move, so its depth changes by that edge's shift.", "The level (+1/−1) takes more than one electron at once (negative U), and there the charge 0 lies 0.18 eV higher.", "At a charge of −1, it has 6 O at 1.85 to 2.19 Å, where Ta had 6 O at 1.92 to 2.09 Å. At a charge of +1, it has 6 O at 1.81 to 2.21 Å, where Ta had 6 O at 1.92 to 2.09 Å, and lies 0.3 Å off the site, and two O have formed a bond of 1.52 Å.", "At a charge of 0 the defect can capture an electron from the conduction-band bottom, which frees 4.10 eV. The atoms then move, by 3.4 amu^½ Å in mass-weighted distance, and give 1.51 eV to phonons, so the emission peaks at 2.59 eV. Of that relaxation, 0.34 eV is the correction for the cell's size, mostly for the ions' polarisation beyond it. The motion and its forces are only those within the cell. By the forces that set off that motion, the phonons' mean energy is 51 meV, and so the Huang–Rhys factor is 29. That makes the band 0.66 eV wide at half its height in the cold, and 0.75 eV at 300 K. The two states' parabolas cross 1.1 eV up, which is the classical barrier to capture without light. Any error in HSE06's gap passes into these energies. This capture is at the level (0/−1), 1.00 eV above the valence-band top and 4.10 eV below the conduction-band bottom. That isn't among the levels above, since the state at a charge of 0 misses being stable by 0.18 eV where it comes nearest. In that state, with one unpaired electron and 83% of the atoms' spin on two O, it has 6 O at 1.82 to 2.27 Å, where Ta had 6 O at 1.92 to 2.09 Å. Stiff modes rule the phonons' mean energy, so the Huang–Rhys factor is a lower bound. In our tests in GaN, this method's emission peaks were 0.15 to 0.9 eV too low.", "O₂ is taken as no richer than at 1000 K and 1 bar, and all else is at 0 K. With the Fermi level less than 0.28 eV above the valence-band top, or less than 3.01 eV below the conduction-band bottom, its energy is below zero, so it would form until it had pushed the Fermi level back."]}, "run_times": {"this_property": ["Our DFT code, r²SCAN single point (15 atoms, 4×4×4 k-mesh): 4 s on 4 vCPUs (AMD EPYC 9R45).", "Our DFT code, HSE06 single point with band energies (15 atoms, 36 k-points, bands at 3 k-points): 76 s on 16 vCPUs (Intel Xeon).", "Our DFT code, r²SCAN single point with band energies (15 atoms, 100 k-points, bands at 4 k-points): 16 s on 4 vCPUs (Intel Xeon).", "Our DFT code, r²SCAN DFPT Γ-point phonons, permittivity and Born charges with their ground state (15 atoms, 4×4×4 k-mesh, further k-points of its own for the field's response): 34 s on 16 vCPUs (AMD EPYC).", "pydefect, finite-size charge corrections, 12 runs: 2 to 3 s each on 4 vCPUs (AMD EPYC), summing to 30 s.", "Its runs, timed or not, include those on the perfect crystal, and any on an element, but not those behind its hull of competing phases."]}}